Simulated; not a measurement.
{"formula": "CdSiP2", "space_group": "I-42d", "property": "orbital make-up of the electronic states", "method": {"name": "r²SCAN, with Löwdin's projections of the states", "program": "our DFT code", "known_error": "In our tests on 61 crystals, our DFT code and VASP agreed within 0.05 eV on a centre and 1 point on a share nine times in ten, but another choice of orbitals often changes a share by 10 to 60% of itself, and typically moves a centre by 0.1 eV, or by 0.3 for an early metal's d and 0.7 for a metal's p."}, "notes": ["Our DFT code projects the states on free atoms' orbitals, made orthogonal by Löwdin's method, and our own script averages over energy, so counts and shares are approximate.", "A shell's centre is the mean energy of the middle 80% of its filled states, over all its element's atoms, and its marks are the means around their 10% and 90% points. Its count includes its share of the bonds, so a formally empty shell has one too.", "In our tests against measurement (in arXiv:1505.05245 and arXiv:2007.11150), r²SCAN put the d states of Zn and Cd 1.6 to 3.2 eV too high.", "Energies are from the valence-band top, and states are counted down to −17 eV. A shell may have gaps between its marks, so its centre is a mean and needn't be a level. Weight in a distant band can pull a mark far out, and the centre too.", "The shares of the highest filled and the lowest empty state are means over any states that are degenerate with them. Those within 0.3 eV can differ, since a flatter band nearby can outweigh that state.", "The remaining notes are on the crystal's structure and ground state.", "The gap in r²SCAN is typically 20 to 30% too narrow, by our tests."], "caution": "Some of these results are doubtful; see the notes after them.", "values": {"filled_shells": {"Cd 4d": {"electrons_per_atom": 10.0, "centre_eV": -8.27, "lower_mark_eV": -8.6, "upper_mark_eV": -7.8}, "Si 3p": {"electrons_per_atom": 2.4, "centre_eV": null, "lower_mark_eV": null, "upper_mark_eV": -2.1}, "P 3p": {"electrons_per_atom": 4.1, "centre_eV": -2.78, "lower_mark_eV": -6.8, "upper_mark_eV": -0.6}}, "shares_within_0.3_eV_of_the_valence_band_top_percent": {"P 3p": 88, "Cd 4d": 3, "Si 3p": 2, "the rest": 7}, "shares_within_0.3_eV_of_the_conduction_band_bottom_percent": {"Si 3p": 40, "P 3p": 9, "the rest": 50}, "shares_of_the_highest_filled_state_percent": {"P 3p": 90, "Cd 4d": 3, "Si 3p": 1, "the rest": 6}, "shares_of_the_lowest_empty_state_percent": {"Si 3p": 43, "P 3p": 6, "the rest": 50}}, "structure": {"cell": {"a": 5.696, "c": 10.476}, "sites": [["Cd", "4a", 0, 0, 0], ["Si", "4b", 0, 0, 0.5], ["P", "8d", 0.2963, 0.25, 0.125]], "relaxed_in": "r²SCAN", "starting_structure": "a calculated one from the Open Quantum Materials Database"}, "ground_state": {"method": "r²SCAN", "program": "our DFT code", "energy_above_hull_meV_per_atom": 0, "magnetic_order": "none"}, "notes_on_the_results": {"notes": ["Part of Si 3p lies far down, among the s bands, which pull its lower mark down to −11.0 eV, and can pull its centre too, which comes out at −5.53 eV, so neither is given as a value.", "The rest of the states lies in shells that aren't named, such as most elements' outer s, or in no orbital, as between the atoms. At the conduction-band bottom it is so large that the named shells are a poor description. Most metals' empty p shells aren't projected on, so their neighbours' counts and shares take in part of that weight."]}, "run_times": {"this_property": ["Our DFT code, r²SCAN single point with density of states (8 atoms, 5×5×5 k-mesh, 11×11×11 k-mesh for the density of states): 18 s on 16 vCPUs (Intel Xeon)."]}}